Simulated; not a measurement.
{"formula": "CoMnO3", "space_group": "R-3", "property": "magnetic ground state among collinear orders", "method": {"name": "r²SCAN+U (U = 2.3 eV on Co and 1.7 eV on Mn)", "program": "dft", "known_error": "On oxides and halides with a U in our tests, it told rightly whether a magnet has a net moment or is an antiferromagnet in 158 of 184, missed measured ordered moments by 0.3 μB on average, and gave an order to 10 of 11 that really have none."}, "notes": ["The moments are spins alone, and a site's is that within a sphere whose radius is about 0.4 of its atom's shortest bond.", "In our tests on oxides, the gap in r²SCAN with a U missed measured ones by 0.5 eV on average, and was about as often too wide as too narrow."], "caution": "Some of these results are doubtful; see the notes after them.", "values": {"magnetic_order": "ferrimagnetic", "kind_of_order_is_decided_in_this_method": true, "net_moment_μB_per_formula_unit": 0.0, "site_moments_μB": {"Co": 2.55, "Mn": -2.58, "O": 0.07}, "list_of_orders": [{"order": "the ground state's order (spins opposed in all of the Co–Mn pairs at 2.79 Å, none of the Mn–Mn pairs at 2.87 Å, none of the Co–Co pairs at 2.96 Å and all of the Co–Mn pairs at 3.84 Å)", "energy_meV_per_magnetic_atom": -49}, {"order": "spins opposed in none of the Co–Mn pairs at 2.79 Å, none of the Mn–Mn pairs at 2.87 Å, all of the Co–Co pairs at 2.96 Å and none of the Co–Mn pairs at 3.84 Å", "energy_meV_per_magnetic_atom": -40}, {"order": "spins opposed in all of the Co–Mn pairs at 2.79 Å, 2/3 of the Mn–Mn pairs at 2.87 Å, 1/3 of the Co–Co pairs at 2.96 Å and 1/3 of the Co–Mn pairs at 3.84 Å", "energy_meV_per_magnetic_atom": -26}, {"order": "parallel spins", "energy_meV_per_magnetic_atom": 0}]}, "measured": ["The measured magnetic order is ferrimagnetic (quoted by Mathieu et al., arXiv:1210.4368, 2012).", "A real order can be non-collinear, or repeat over a longer distance than any of the few arrangements that are calculated.", "Measured: saturation moment per atom 0.14 μB (ilmenite, approximate, per formula unit).", "Measured: saturation moment per atom 0.144 μB (ilmenite, extrapolated to 0 K and infinite field)."], "structure": {"cell": {"a": 4.942, "c": 13.745}, "sites": [["Co", "6c", 0, 0, 0.139], ["Mn", "6c", 0, 0, 0.3421], ["O", "18f", 0.0167, 0.3729, 0.9229]], "relaxed_in": "r²SCAN+U (U = 2.3 eV on Co and 1.7 eV on Mn)", "starting_structure": "a calculated one from the Materials Project"}, "ground_state": {"method": "r²SCAN+U", "program": "dft", "energy_above_hull_meV_per_atom": 0}, "notes_on_the_results": {"notes": ["By their coarse meshes of k-points, the list's energies can be several meV off.", "Spins are opposed in all of the Co–Mn pairs at 2.79 Å and in none of the Mn–Mn pairs at 2.86 Å.", "This is the lowest state found from 19 collinear starts. The list's distances and energies, per Co or Mn atom, are from rougher runs with fewer k-points, on the structure relaxed from parallel spins. With the two compared states relaxed and with the full k-points, this state lies 52 meV per Co or Mn atom below parallel spins. The list leaves out further states, from −21 up.", "The electrons with a U may settle in several states, and this is the lowest that a search found in this cell."]}}